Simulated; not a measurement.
{"layers_of": "OH", "formula": "HO", "series": "Only the coverage changes.", "face": "MnP-type RhSi(011)", "about": "Part of a network of reactions for the thermal atomic layer deposition of RhSi on itself. The slab was cut from the crystal at rev-vdW-DF2's lattice (a = 5.570, b = 3.107, c = 6.393 Å), and is 7.0 Å thick, with its lowest 50% of atoms held and Si outermost. In rev-vdW-DF2 it had the lowest surface energy of 38 endings of 9 low-index faces that aren't polar, each in its smallest cell, at chemical potentials midway between those of the film's equilibria with its two neighbouring solids. In rev-vdW-DF2's tests of this slab with Cl, CO and an adatom, a finer k-mesh than the energies' moved an energy of adsorption by up to 0.02 eV (1.2%), and more held layers by 0.05 eV (3.8%), where the percentages are of those energies' mean size. The film is taken to be this form of the crystal, though it may grow in another, or be amorphous.", "method": "Plane-wave PAW DFT in our DFT code. rev-vdW-DF2 made the structures and vibrations, from starts that learned potentials proposed, and r²SCAN+rVV10, optB88-vdW and RPBE are single points on those structures. optB88-vdW is close kin to rev-vdW-DF2, so their agreement shows little. RPBE has no dispersion, so it binds large fragments too weakly, to the slab and to each other. A star marks what is adsorbed. Energies are electronic, with no zero-point energy unless they say so. PET-MAD ran with D3 dispersion. The slab is Rh48Si48, with its lowest 48 atoms held, in a cell of 1.58 nm² by 22.5 Å, with a dipole correction. Its k-mesh is 2×2 shifted for structures and 2×2 shifted for energies, which are extrapolated from a Gaussian smearing of 0.2 eV. Each energy had a search for lower electronic states. rev-vdW-DF2's also tested for a magnet, and the other methods have spin only where it found one. Each layer is the lowest that was found with every copy whole and touching the slab, and with no atom of the slab over about 1.8 Å from its site. It has to repeat with the cell, so an order that doesn't fit is missed. Copies may not come within bonding distance, of about 1.25 single bonds, except by metal, Si or B atoms, or as bare P. Nothing here tests a layer against breaking up, or against a compound of the film.", "known_errors": ["Against 9 binding energies of H, O and small molecules on Ru, Rh and Ir, derived from measurements, the mean absolute error was 0.33 eV (29% of the mean size) in rev-vdW-DF2, 0.49 (43%) in r²SCAN+rVV10, 0.33 (29%) in optB88-vdW and 0.29 (25%) in RPBE. In rev-vdW-DF2, all of them were too strong. RPBE's error is mostly that of NH₃ and two alkanes, which it binds too weakly or not at all. In rev-vdW-DF2, 7 differences between them of over 0.2 eV (0.61 on average) were 25% off, and 100% had the right sign. So rev-vdW-DF2 missed our pass mark (0.2 eV and 25%, with differences under 50% off and 85% right in sign). Trends between faces are barely tested. No measured case had a halogen, a precursor or a large ligand, or was on Mo or a compound.", "Against the 7 densest layers seen in vacuum on Ru and Rh, the mean absolute error was 0.10 of a layer (17% of the mean size) in rev-vdW-DF2, 0.14 (23%) in r²SCAN+rVV10, 0.10 (17%) in optB88-vdW and 0.08 (14%) in RPBE. Ours end where one more molecule binds by under 30 kT, partly at assumed temperatures, and Cl's and Br's were 56% and 31% too dense in rev-vdW-DF2, though slow sticking may limit the measured ones. Against 2 measured falls of binding with coverage on Ru, the mean absolute error was 0.18 eV (41% of the mean size) in rev-vdW-DF2, 0.15 (34%) in r²SCAN+rVV10, 0.18 (40%) in optB88-vdW and 0.07 (16%) in RPBE. So rev-vdW-DF2 met our pass mark (20% in the layers, and 0.2 eV and 50% in the falls). No measured case was of a large ligand, or on Mo or a compound.", "For 42 random fragments and faces, a search twice as long from another seed differed by 0.010 eV a copy on average over 216 counts (4% of their mean change with coverage), and 0.24 at worst, where no atom of the slab had moved by over 0.8 Å. Where one had, it was 0.037 eV a copy on average over 69 counts (11% of their mean change with coverage), and 0.23 at worst.", "In 54 random cases with no spin in the narrower cells, VASP's r²SCAN+rVV10 gave the changes in a copy's mean energy with coverage within 0.011 eV of this program's on average (2.4% of their mean size), and 0.05 eV at worst."], "search": "At each count the learned potential PET-MAD began 80 to 128 relaxations, of ordered and random arrangements and of changes to the lowest. Another learned potential also ranked the lowest, with short anneals. DFT relaxed up to 4 of each count, and a lower one may exist.", "reaction": "H2O(g) → OH* + 0.5 H2(g)", "how_to_read": "A further copy's energy is the mean for those added since the row before. Structures have z from the clean slab's highest atom. Distances between copies leave out H. Only the last listed copy vibrates, with everything else still, and it needn't be a typical one.", "clean_face_in_rev-vdW-DF2": {"sides_Å": [[13.22, 0.0], [-5.57, 11.98]], "repeats_of_its_smallest_cell": 4, "work_function_eV": 4.84, "highest_atoms_Å": "Si 11.71 0.80 -1.38; Si 7.02 3.80 -1.38; Si -2.37 9.79 -1.38; Si 2.32 6.80 -1.38; Si 4.75 9.46 -1.38; Si 5.62 0.48 -1.38; Si 9.45 6.47 -1.38; Si 0.93 3.47 -1.38; Rh 2.45 9.17 -0.78; Rh 3.32 0.18 -0.78; Rh 7.15 6.17 -0.78; Rh -1.38 3.18 -0.78; Rh 7.72 1.59 -0.78; Rh 3.02 4.59 -0.78; Rh 6.85 10.58 -0.78; Rh -1.67 7.58 -0.78; Rh 4.15 11.64 -0.54; Rh 5.02 2.65 -0.54; Rh 8.85 8.64 -0.54; Rh 0.33 5.65 -0.54; Rh 4.55 7.17 -0.54; Rh -0.15 10.17 -0.54; Rh 9.24 4.18 -0.54; Rh 0.72 1.18 -0.54; Si 9.94 1.96 0.00; Si 5.25 4.96 0.00; Si -4.14 10.95 0.00; Si 0.55 7.96 0.00; Si 1.85 11.34 0.00; Si 2.72 2.35 0.00; Si 6.54 8.35 0.00; Si -1.97 5.35 0.00"}, "layers": [{"copies": 1, "per_nm²": 0.6, "each_further_copy_eV": {"rev-vdW-DF2": -1.22, "r²SCAN+rVV10": -1.35, "optB88-vdW": -1.3, "RPBE": -0.95, "range": "0.40 eV, 33% of their mean size (0.13 eV without RPBE)", "signs": "agree"}, "in_rev-vdW-DF2": {"copies_by_their_bonds": {"O to 1 Si": 1}, "bonds_to_the_slab_Å": {"O–Si": "1.66"}, "mean_bader_charge_e": -0.8, "work_function_eV": 4.88, "largest_move_of_a_slab_atom_Å": 0.25, "the_last_copy's_wavenumbers_cm-1": "126 143 228 646 790 3693", "structure_Å": "O 10.09 1.81 1.90; H 10.70 2.45 2.31"}}, {"copies": 4, "per_nm²": 2.5, "each_further_copy_eV": {"rev-vdW-DF2": -1.24, "r²SCAN+rVV10": -1.34, "optB88-vdW": -1.33, "RPBE": -0.97, "range": "0.37 eV, 30% of their mean size (0.10 eV without RPBE)", "signs": "agree"}, "mean_of_all_copies_eV": {"rev-vdW-DF2": -1.23, "r²SCAN+rVV10": -1.34, "optB88-vdW": -1.32, "RPBE": -0.96}, "in_rev-vdW-DF2": {"copies_by_their_bonds": {"O to 1 Si": 4}, "bonds_to_the_slab_Å": {"O–Si": "1.67"}, "to_the_nearest_other_copy_Å": "3.66", "mean_bader_charge_e": -0.8, "work_function_eV": 4.91, "largest_move_of_a_slab_atom_Å": 0.27, "the_last_copy's_wavenumbers_cm-1": "125 137 365 640 849 3643", "structure_Å": "O -4.04 10.97 1.93; H -4.59 10.31 2.39; O 5.35 4.98 1.93; H 4.80 4.31 2.39; O 2.69 2.46 1.93; H 2.33 1.68 2.39; O 6.52 8.45 1.93; H 6.15 7.68 2.39"}}, {"copies": 8, "per_nm²": 5.1, "each_further_copy_eV": {"rev-vdW-DF2": -1.24, "r²SCAN+rVV10": -1.34, "optB88-vdW": -1.34, "RPBE": -0.97, "range": "0.37 eV, 30% of their mean size (0.10 eV without RPBE)", "signs": "agree"}, "mean_of_all_copies_eV": {"rev-vdW-DF2": -1.24, "r²SCAN+rVV10": -1.34, "optB88-vdW": -1.33, "RPBE": -0.97}, "in_rev-vdW-DF2": {"copies_by_their_bonds": {"O to 1 Si": 8}, "bonds_to_the_slab_Å": {"O–Si": "1.67"}, "to_the_nearest_other_copy_Å": "3.66", "mean_bader_charge_e": -0.8, "work_function_eV": 4.93, "largest_move_of_a_slab_atom_Å": 0.24, "the_last_copy's_wavenumbers_cm-1": "125 136 353 642 848 3643", "structure_Å": "O 2.70 2.47 1.90; H 2.33 1.70 2.37; O 1.83 11.46 1.90; H 1.46 10.69 2.37; O 6.53 8.46 1.90; H 6.16 7.69 2.37; O -1.99 5.47 1.90; H -2.36 4.69 2.37; O 5.36 4.99 1.90; H 4.81 4.33 2.37; O 10.05 1.99 1.90; H 9.51 1.33 2.37; O -4.03 10.98 1.90; H -4.58 10.32 2.37; O 0.66 7.99 1.90; H 0.12 7.33 2.37"}}, {"copies": 10, "per_nm²": 6.3, "mean_of_all_copies_eV": {"rev-vdW-DF2": -1.01, "r²SCAN+rVV10": -1.11, "optB88-vdW": -1.1, "RPBE": -0.68}, "in_rev-vdW-DF2": {"copies_by_their_bonds": {"O to 1 Si": 8, "O to 1 Rh and 1 Si": 2}, "bonds_to_the_slab_Å": {"O–Rh": "2.23", "O–Si": "1.64 to 1.75"}, "to_the_nearest_other_copy_Å": "2.54 to 3.60", "mean_bader_charge_e": -0.78, "work_function_eV": 4.86, "largest_move_of_a_slab_atom_Å": 1.06, "the_last_copy_is_bonded": "O to 1 Rh and 1 Si", "the_last_copy's_wavenumbers_cm-1": "187 367 522 617 960 3470", "structure_Å": "O 11.10 5.43 1.90; H 11.72 6.08 2.29; O 0.59 7.81 1.88; H 1.01 8.57 2.32; O 9.96 1.80 1.92; H 10.50 2.48 2.36; O 2.57 1.26 2.39; H 2.35 0.31 2.52; O 7.60 8.20 2.04; H 8.38 7.61 2.03; O 5.09 4.91 1.86; H 5.86 4.55 2.34; O -4.01 10.72 1.86; H -4.54 9.97 2.23; O 5.19 8.09 1.20; H 5.18 7.47 1.96; O 1.78 11.33 1.91; H 2.33 12.02 2.33; O 2.67 3.41 1.05; H 3.31 3.71 1.74"}}, {"copies": 12, "per_nm²": 7.6, "mean_of_all_copies_eV": {"rev-vdW-DF2": -0.89, "r²SCAN+rVV10": -0.98, "optB88-vdW": -0.99, "RPBE": -0.54}, "in_rev-vdW-DF2": {"copies_by_their_bonds": {"O to 1 Si": 9, "O to 1 Rh and 1 Si": 3}, "bonds_to_the_slab_Å": {"O–Rh": "2.25 to 2.29", "O–Si": "1.65 to 1.76"}, "to_the_nearest_other_copy_Å": "2.51 to 3.65", "mean_bader_charge_e": -0.78, "work_function_eV": 4.99, "largest_move_of_a_slab_atom_Å": 1.34, "the_last_copy_is_bonded": "O to 1 Rh and 1 Si", "the_last_copy's_wavenumbers_cm-1": "248 328 469 542 938 3599", "structure_Å": "O 11.13 5.46 1.89; H 10.79 4.68 2.37; O 0.54 7.99 1.90; H -0.05 7.37 2.36; O 1.99 1.24 2.43; H 1.72 0.29 2.49; O 10.05 1.83 1.90; H 9.58 1.07 2.29; O 4.53 1.82 1.63; H 5.03 0.98 1.64; O 7.62 8.21 2.01; H 8.29 7.50 2.07; O 5.28 5.05 1.90; H 4.85 4.30 2.35; O 0.47 11.18 1.28; H 0.47 10.54 2.02; O -4.10 10.64 1.86; H -4.61 9.86 2.17; O 5.17 8.07 1.24; H 5.18 7.40 1.96; O 2.90 11.13 2.02; H 3.63 10.48 2.01; O 2.60 3.36 1.12; H 1.68 3.53 1.40"}}, {"copies": 16, "per_nm²": 10.1, "mean_of_all_copies_eV": {"rev-vdW-DF2": -0.7, "r²SCAN+rVV10": -0.8, "optB88-vdW": -0.82, "RPBE": -0.31}, "in_rev-vdW-DF2": {"copies_by_their_bonds": {"O to 1 Si": 13, "O to 1 Rh and 1 Si": 3}, "bonds_to_the_slab_Å": {"O–Rh": "2.23 to 2.37", "O–Si": "1.65 to 1.74"}, "to_the_nearest_other_copy_Å": "2.48 to 2.99", "mean_bader_charge_e": -0.79, "work_function_eV": 4.64, "largest_move_of_a_slab_atom_Å": 1.74, "the_last_copy_is_bonded": "O to 1 Si", "the_last_copy's_wavenumbers_cm-1": "178 266 653 804 1081 3238", "structure_Å": "O -3.92 10.81 1.55; H -3.39 10.17 1.02; O 5.09 5.93 0.75; H 5.54 6.35 1.53; O 8.52 2.34 0.85; H 8.19 2.38 1.77; O 6.64 7.83 1.96; H 6.01 8.43 2.42; O 0.43 7.94 1.81; H 0.85 8.67 2.30; O 10.57 1.48 2.11; H 11.42 0.95 2.20; O -5.96 12.12 2.09; H -5.53 11.79 2.90; O 5.32 0.46 1.88; H 4.41 0.53 2.26; O 3.18 5.16 2.43; H 2.21 5.01 2.42; O 2.82 1.89 2.00; H 2.08 2.35 2.45; O 4.47 9.51 2.02; H 3.72 10.01 2.40; O 5.12 3.53 1.59; H 4.72 2.86 2.18; O 2.00 10.96 1.96; H 1.24 11.45 2.36; O 0.64 3.72 1.96; H -0.25 3.79 2.38; O -1.98 6.33 1.04; H -1.36 6.60 1.76; O -2.22 4.19 2.42; H -2.38 3.21 2.53"}}, {"copies": 18, "per_nm²": 11.4, "mean_of_all_copies_eV": {"rev-vdW-DF2": -0.68, "r²SCAN+rVV10": -0.78, "optB88-vdW": -0.79, "RPBE": -0.27}, "in_rev-vdW-DF2": {"copies_by_their_bonds": {"O to 1 Si": 11, "O to 1 Rh and 1 Si": 5, "O to 1 Rh": 2}, "bonds_to_the_slab_Å": {"O–Rh": "2.12 to 2.39", "O–Si": "1.64 to 1.75"}, "to_the_nearest_other_copy_Å": "2.49 to 3.19", "mean_bader_charge_e": -0.75, "work_function_eV": 5.04, "largest_move_of_a_slab_atom_Å": 1.56, "the_last_copy_is_bonded": "O to 1 Rh and 1 Si", "the_last_copy's_wavenumbers_cm-1": "283 372 567 779 1066 3214", "structure_Å": "O 6.25 9.75 1.21; H 5.27 9.72 1.32; O 10.98 2.65 2.55; H 11.56 3.44 2.50; O -1.10 5.02 1.67; H -0.40 5.66 1.97; O 2.41 11.19 1.82; H 2.77 10.28 1.59; O 7.68 7.90 2.07; H 8.47 7.30 1.99; O 2.63 2.28 1.89; H 2.05 1.64 2.34; O 3.33 8.79 1.15; H 2.87 8.17 1.75; O 8.76 2.51 1.05; H 8.36 3.12 1.73; O -3.39 6.21 1.99; H -2.89 6.31 2.83; O 2.70 4.97 1.24; H 2.57 4.17 1.80; O 0.29 12.62 1.92; H -0.65 12.63 1.67; O 5.52 3.48 1.19; H 5.90 2.78 1.77; O 7.40 4.68 2.35; H 8.19 5.27 2.37; O 1.05 6.95 1.84; H 1.69 6.19 1.59; O -4.06 10.91 1.87; H -4.59 10.21 2.31; O -0.41 9.00 1.61; H 0.14 9.29 2.36; O 4.98 5.98 1.57; H 4.05 5.50 1.55; O 10.27 0.47 1.18; H 9.49 0.19 1.74"}}, {"copies": 20, "per_nm²": 12.6, "mean_of_all_copies_eV": {"rev-vdW-DF2": -0.61, "r²SCAN+rVV10": -0.71, "optB88-vdW": -0.71, "RPBE": -0.18}, "in_rev-vdW-DF2": {"copies_by_their_bonds": {"O to 1 Si": 10, "O to 1 Rh and 1 Si": 7, "O to 1 Rh": 2, "O to 2 Rh": 1}, "bonds_to_the_slab_Å": {"O–Rh": "2.13 to 2.34", "O–Si": "1.64 to 1.80"}, "to_the_nearest_other_copy_Å": "2.47 to 2.65", "mean_bader_charge_e": -0.73, "work_function_eV": 5.13, "largest_move_of_a_slab_atom_Å": 1.61, "the_last_copy_is_bonded": "O to 1 Rh and 1 Si", "the_last_copy's_wavenumbers_cm-1": "206 394 506 677 910 3509", "structure_Å": "O -1.18 5.45 2.09; H -0.35 5.95 2.27; O 9.75 4.92 1.21; H 8.93 4.95 1.78; O 2.65 5.03 1.20; H 2.53 4.25 1.78; O 1.13 7.01 1.81; H 1.69 6.20 1.55; O 8.92 2.00 2.21; H 7.99 1.72 2.33; O -3.14 7.26 2.38; H -4.13 7.34 2.30; O 2.87 2.48 1.86; H 3.15 1.56 2.17; O -4.80 11.62 1.35; H -5.66 11.25 1.63; O -0.22 9.10 1.59; H -1.19 9.25 1.70; O 4.89 6.01 1.58; H 3.94 5.55 1.49; O 7.29 5.04 2.41; H 7.33 5.94 2.79; O 5.59 3.47 1.16; H 4.90 3.29 1.84; O 3.36 8.54 1.10; H 2.80 7.95 1.66; O -1.67 12.16 1.57; H -1.90 11.34 2.05; O -2.91 9.87 1.98; H -3.02 8.89 2.18; O 7.36 7.77 2.21; H 7.12 8.42 2.90; O 6.43 0.39 1.97; H 5.41 0.39 1.87; O 6.29 9.88 1.29; H 5.32 9.95 1.42; O 2.99 11.03 1.31; H 3.06 10.01 1.39; O 11.16 2.38 1.11; H 11.18 3.14 1.74"}}, {"copies": 21, "per_nm²": 13.3, "mean_of_all_copies_eV": {"rev-vdW-DF2": -0.61, "r²SCAN+rVV10": -0.71, "optB88-vdW": -0.72, "RPBE": -0.17}, "in_rev-vdW-DF2": {"copies_by_their_bonds": {"O to 1 Si": 12, "O to 1 Rh and 1 Si": 6, "O to 1 Rh": 2, "O to 2 Rh": 1}, "bonds_to_the_slab_Å": {"O–Rh": "2.14 to 2.35", "O–Si": "1.65 to 1.78"}, "to_the_nearest_other_copy_Å": "2.48 to 2.66", "mean_bader_charge_e": -0.73, "work_function_eV": 5.11, "largest_move_of_a_slab_atom_Å": 1.67, "the_last_copy_is_bonded": "O to 1 Rh and 1 Si", "the_last_copy's_wavenumbers_cm-1": "216 361 539 583 970 3531", "structure_Å": "O 9.85 4.96 1.21; H 9.04 4.92 1.80; O 2.65 5.03 1.22; H 2.52 4.25 1.80; O 10.24 0.34 2.55; H 9.47 -0.26 2.70; O 1.19 7.06 1.79; H 1.71 6.21 1.54; O -3.14 7.34 2.39; H -4.13 7.39 2.30; O 8.82 2.42 1.45; H 7.94 2.04 1.67; O 2.97 2.45 1.85; H 3.35 1.57 2.14; O -4.78 11.65 1.37; H -5.64 11.27 1.66; O -0.25 9.08 1.61; H -1.22 9.27 1.66; O 4.91 5.99 1.60; H 3.96 5.54 1.52; O 7.31 5.01 2.42; H 7.36 5.91 2.81; O 5.60 3.47 1.15; H 4.87 3.30 1.78; O 3.47 8.48 1.13; H 2.88 7.83 1.59; O -2.83 9.96 1.98; H -3.00 9.00 2.22; O -1.31 12.23 1.47; H -1.47 11.40 1.96; O 7.35 7.76 2.23; H 7.11 8.40 2.92; O 6.77 0.69 1.18; H 5.74 0.57 1.33; O 6.32 9.88 1.28; H 5.36 9.97 1.47; O 2.48 10.68 2.06; H 2.92 9.79 1.92; O -1.13 5.58 2.18; H -0.31 6.08 2.35; O -1.87 2.30 1.16; H -1.98 3.09 1.74"}}, {"copies": 22, "per_nm²": 13.9, "mean_of_all_copies_eV": {"rev-vdW-DF2": -0.62, "r²SCAN+rVV10": -0.72, "optB88-vdW": -0.73, "RPBE": -0.18}, "in_rev-vdW-DF2": {"copies_by_their_bonds": {"O to 1 Si": 13, "O to 1 Rh and 1 Si": 7, "O to 1 Rh": 1, "O to 2 Rh and 1 Si": 1}, "bonds_to_the_slab_Å": {"O–Rh": "2.14 to 2.37", "O–Si": "1.66 to 1.90"}, "to_the_nearest_other_copy_Å": "2.42 to 2.63", "mean_bader_charge_e": -0.76, "work_function_eV": 4.65, "largest_move_of_a_slab_atom_Å": 1.75, "the_last_copy_is_bonded": "O to 1 Si", "the_last_copy's_wavenumbers_cm-1": "259 310 491 605 923 3456", "structure_Å": "O -1.47 6.24 2.59; H -1.63 7.08 3.06; O -2.89 10.50 2.07; H -2.08 9.95 1.98; O 0.91 6.64 1.36; H 0.21 6.38 2.03; O -2.75 13.52 2.25; H -2.91 12.57 2.43; O 3.20 9.03 1.23; H 2.99 8.24 1.77; O 2.20 11.25 1.86; H 2.58 10.30 1.65; O 5.71 0.73 1.86; H 4.75 0.83 1.69; O -1.25 4.71 0.67; H -0.81 4.27 1.43; O 9.66 4.91 1.37; H 8.77 5.16 1.75; O 7.08 7.63 2.27; H 6.81 8.33 2.88; O 2.44 3.88 1.20; H 1.81 4.59 1.45; O 8.14 11.58 1.44; H 7.27 11.13 1.52; O 4.60 5.82 1.56; H 3.88 5.17 1.71; O 0.43 2.92 2.36; H -0.38 2.38 2.52; O 10.20 0.25 1.21; H 9.36 0.00 1.70; O 6.02 9.63 1.18; H 5.02 9.57 1.25; O 8.62 2.27 0.92; H 8.19 2.58 1.74; O 5.48 3.43 1.13; H 5.74 2.72 1.76; O 7.06 4.95 2.47; H 7.11 5.86 2.85; O 10.77 2.44 2.52; H 10.61 3.40 2.64; O -0.34 8.88 1.94; H 0.36 9.37 2.43; O -3.46 7.51 1.53; H -4.23 7.41 2.14"}}], "denser_layers": "With 23 copies PET-MAD's relaxations left no such layer: two copies came within bonding distance (22 starts); one of the slab's atoms left its site (10 starts). DFT didn't try that count. So the last row is where the search ended, and a real layer may saturate before or after it.", "unevenness": "In rev-vdW-DF2 these counts lie above patches of a thinner and a denser layer: 10 (0.32 eV a cell), 12 (0.24 eV a cell), 16 (0.82 eV a cell), 20 (0.78 eV a cell), 21 (0.40 eV a cell). Either the copies gather into islands, or the denser layer rebuilds the face, or the cell or the search missed a lower arrangement.", "lower_structures": ["In rev-vdW-DF2, with 21 in the cell, a start in which one of the slab's atoms left its site ended 0.99 eV a cell lower, so that layer is at best metastable.", "In rev-vdW-DF2, with 22 in the cell, a start in which one of the slab's atoms left its site ended 1.04 eV a cell lower, so that layer is at best metastable."], "whether_the_methods_agree_on_further_copies": {"margin_eV": 0.05, "on_each_member's_sign": {"agree": 3, "disagree": 0}, "on_each_pair's_order": {"agree": 0, "disagree": 0, "too_close_to_tell": 3}}, "doubts": ["Some of these results are doubtful; see the notes after them."], "notes_on_the_results": {"doubts": ["With 10, 12, 16, 18, 20, 21, 22 in the cell, atoms of the slab move by up to 1.8 Å, which the listed structures don't show. So those energies include a lifting of atoms or a rebuilding of the face, which wasn't searched for itself. They can lie several eV a cell above the lowest, so no further copy's energy is listed between such a row and the next."]}, "run_times": ["a search for a fragment's layers with the learned potential PET-MAD (144 atoms): 9,280 s on 16 vCPUs (AMD EPYC).", "anneals by molecular dynamics, and relaxations with a learned potential, and not DFT, 10 runs (98 to 140 atoms): 51 to 155 s each on one shared H100.", "relaxations with a learned potential, and not DFT, 10 runs (98 to 140 atoms): 1 to 4 s each on one shared H100.", "rev-vdW-DF2 relaxation of a slab in our DFT code, 37 runs (96 to 140 atoms): 34 to 445 s each on 16 vCPUs (AMD EPYC, Intel Xeon).", "rev-vdW-DF2 single point on a slab in our DFT code, with a search for lower electronic states, 12 runs (96 to 140 atoms): 20 to 438 s each on 16 vCPUs (AMD EPYC).", "r²SCAN+rVV10 single point on a slab in our DFT code, with a search for lower electronic states, 11 runs (96 to 140 atoms): 98 to 255 s each on 16 vCPUs (AMD EPYC, Intel Xeon).", "optB88-vdW single point on a slab in our DFT code, with a search for lower electronic states, 11 runs (96 to 140 atoms): 34 to 67 s each on 16 vCPUs (AMD EPYC).", "RPBE single point on a slab in our DFT code, with a search for lower electronic states, 11 runs (96 to 140 atoms): 19 to 57 s each on 16 vCPUs (AMD EPYC, Intel Xeon).", "rev-vdW-DF2 force constants of an adsorbate by finite differences in our DFT code, 10 runs (98 to 140 atoms): 285 to 363 s each on 16 vCPUs (AMD EPYC)."]}